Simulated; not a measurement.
{"formula": "Y3NiAl5", "space_group": "P-62m", "property": "Bader charges", "method": {"name": "r²SCAN, with Bader's analysis of the density", "program": "our DFT code", "known_error": "In our tests on over 100 crystals, our DFT code's and VASP's mean charges of an element differed by 0.01 e in the median, and by about 0.3 e at most, in perchlorates, where our DFT code's match a calculation with all the electrons."}, "notes": ["Sites are numbered by element in the order of the structure's list, and are given only where an element's atoms differ by 0.05 e or more.", "A Bader charge is not an oxidation state: in a salt it's usually smaller, and in an alloy it also counts how the atoms share the space.", "Our own script averages the atoms' charges, and gives any maximum of the density on a bond between two like atoms of a non-metal or metalloid to those atoms.", "Electrons between the atoms, as in an electride, count as an atom's unless the density has a maximum there."], "structure": {"cell": {"a": 6.96, "c": 4.297}, "sites": [["Y", "3f", 0.4025, 0, 0], ["Ni", "1a", 0, 0, 0], ["Al", "2d", "1/3", "2/3", 0.5], ["Al", "3g", 0.7712, 0, 0.5]], "relaxed_in": "r²SCAN", "starting_structure": "a calculated one from the Open Quantum Materials Database"}, "values": {"mean_charges_e": {"Y": 1.5, "Ni": -1.98, "Al": -0.5}, "charges_of_unlike_sites_e": {"Al1": -1.39, "Al2": 0.09}, "mean_basin_volumes_Å3": {"Y": 16.4, "Ni": 23.5, "Al": 21.5}}, "ground_state": {"method": "r²SCAN", "program": "our DFT code", "energy_above_hull_meV_per_atom": 4, "magnetic_order": "none"}, "run_times": {"this_property": ["Our DFT code, r²SCAN single point with Bader charges (9 atoms, 588 k-points): 35 s on 4 vCPUs (AMD EPYC)."]}}